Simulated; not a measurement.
{"formula": "NaSrFe2Cl8", "space_group": "C2/m", "property": "magnetic ground state among collinear orders", "method": {"name": "r²SCAN+U+rVV10 (U = 2.5 eV on Fe)", "program": "dft", "known_error": "On oxides and halides with a U in our tests, it told rightly whether a magnet has a net moment or is an antiferromagnet in 158 of 184, missed measured ordered moments by 0.3 μB on average, and gave an order to 10 of 11 that really have none. Its competing phases and elements may have used any of our builds. Put on one zero, their energies agreed within 0.13 meV per atom in nine of ten, but about one magnetic run in fifty ended in another state."}, "notes": ["The moments are spins alone, and a site's is that within a sphere whose radius is about 0.4 of its atom's shortest bond.", "A label such as Cl2 counts that element's sites, in the structure's order.", "With a U, an order of the d orbitals can distort a crystal far more than it really does."], "caution": "Some of these results are doubtful; see the notes after them.", "structure": {"cell": {"a": 10.115, "b": 7.438, "c": 8.718, "beta": 91.15}, "sites": [["Na", "2a", 0, 0, 0], ["Sr", "2c", 0, 0, 0.5], ["Fe", "4i", 0.378, 0, 0.2365], ["Cl", "4i", 0.2689, 0, 0.0151], ["Cl", "4i", 0.2848, 0, 0.4713], ["Cl", "8j", 0.0078, 0.2467, 0.2418]], "relaxed_in": "r²SCAN+U+rVV10 (U = 2.5 eV on Fe)", "starting_structure": "a calculated one from the Alexandria database"}, "values": {"magnetic_order": "ferromagnetic", "kind_of_order_is_decided_in_this_method": false, "net_moment_μB_per_formula_unit": 9.0, "magnetisation_T": 0.32, "site_moments_μB": {"Fe": 3.72, "Cl2": 0.08, "Cl3": 0.08, "Cl1": 0.11}, "spin_polarisation_at_fermi_level_percent": -100, "whole_band_gap_of_the_insulating_spin_eV": 5.24, "list_of_orders": [{"order": "parallel spins", "energy_meV_per_magnetic_atom": 0}, {"order": "spins opposed in none of the Fe–Fe pairs at 4.85 Å, none at 5.17 Å and all at 6.09 Å", "energy_meV_per_magnetic_atom": 1.4}, {"order": "spins opposed in all of the Fe–Fe pairs at 4.85 Å, none at 5.17 Å and all at 6.09 Å", "energy_meV_per_magnetic_atom": 1.6}, {"order": "spins opposed in none of the Fe–Fe pairs at 4.85 Å, all at 5.17 Å and none at 6.09 Å", "energy_meV_per_magnetic_atom": 1.8}]}, "ground_state": {"method": "r²SCAN+U+rVV10", "program": "dft", "energy_above_hull_meV_per_atom": 95}, "notes_on_the_results": {"notes": ["By their coarse meshes of k-points, the list's energies can be several meV off.", "The polarisation is averaged over about 0.1 eV, and is negative since it favours the minority spin.", "The crystal's relaxation moved far from the starting structure.", "The crystal's relaxation began in space group P-3m1 with 12 atoms in the primitive cell, and didn't keep that symmetry.", "The magnetic order is undecided, since the lowest states are too close to rank with confidence. One of them has opposed spins and no net moment, and the values are for another.", "This is the lowest state found from 18 collinear starts. The list's distances and energies, per Fe, are from rougher runs with fewer k-points, on the structure relaxed from parallel spins. With the full k-points, and relaxed only where that promised a gain, the best other state lies 1.4 meV per Fe higher. The list leaves out further states, from +1.9 up.", "The electrons with a U may settle in several states, and this is the lowest that a search found in this cell. The orbitals with a U have less symmetry than the starting structure, and the atoms were free to follow. A run that starts from free atoms' orbitals, with high parallel spins, ends instead in another metallic state. That lies 33 meV per atom above the lowest state that a search of the orbitals finds, with both on a starting guess that a learned potential had relaxed and DFT hadn't.", "The ground state's Fermi level lies less than 0.1 eV above a gap of about 1.2 eV, with 1 electron between them for every 12 atoms, and less than 0.1 eV below a gap of about 1.6 eV, with 1 hole between them for every 12 atoms. It is a half-metal, with its gap in the majority spin.", "The crystal comes out as a metal with its U, which suits insulators: a U favours moments, and an order of charges or orbitals that would open a gap can be missed."]}}